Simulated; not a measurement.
{"formula": "CuBr", "space_group": "F-43m", "property": "the elastic constants, and the bulk, shear and Young's moduli", "method": {"name": "small strains, starting from the crystal as relaxed in r²SCAN", "program": "our DFT code", "run_in": "r²SCAN", "as_run": ["Our DFT code strained the relaxed crystal, in r²SCAN."], "in_general": "The cell is strained slightly along each independent direction, its atoms are relaxed, and the elastic constants are read from the stresses, in the ground state's own method and magnetic order. The moduli are Hill's means for a dense polycrystal at 0 K. They say how a perfect crystal gives at first, and nothing of when it yields or breaks. Our DFT code, VASP or ABINIT gives the forces and stresses, and our own scripts fit the constants to them. Outside our DFT code they also relax the atoms, and they correct VASP's stress for its cutoff."}, "notes": ["Our DFT code strained the relaxed crystal, in r²SCAN."], "structure": {"cell": {"a": 5.656}, "sites": [["Cu", "4a", 0, 0, 0], ["Br", "4c", 0.25, 0.25, 0.25]], "relaxed_in": "r²SCAN", "starting_structure": "a measured one from the Crystallography Open Database"}, "values": {"bulk_modulus_in_GPa": 50, "shear_modulus_in_GPa": 11, "Young's_modulus_in_GPa": 32}, "notes_on_the_results": {"notes": ["Elastic constants in GPa (atoms relaxed under strains of about 1%): C₁₁ = 57.9, C₁₂ = 45.4, C₄₄ = 17.1.", "A polycrystal, by Hill's mean: bulk modulus 49.5 GPa, shear modulus 11.4 GPa, Young's modulus 31.8 GPa, Poisson's ratio 0.39."]}, "run_times": {"this_calculation": ["Our DFT code, r²SCAN relaxation in a fixed cell for the elastic constants, 2 runs (2 atoms, 11×11×11 k-mesh, 3 steps): 68 to 70 s each on 4 vCPUs (Intel Xeon)."]}}